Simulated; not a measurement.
{"formula": "YbFeRhGe2", "space_group": "I-4m2", "property": "orbital make-up of the electronic states", "method": {"name": "r²SCAN, with Löwdin's projections of the states", "program": "our DFT code", "known_error": "In our tests on 61 crystals, our DFT code and VASP agreed within 0.05 eV on a centre and 1 point on a share nine times in ten, but another choice of orbitals often changes a share by 10 to 60% of itself, and typically moves a centre by 0.1 eV, or by 0.3 for an early metal's d and 0.7 for a metal's p."}, "notes": ["Our DFT code projects the states on free atoms' orbitals, made orthogonal by Löwdin's method, and our own script averages over energy, so counts and shares are approximate.", "A shell's centre is the mean energy of the middle 80% of its filled states, over all its element's atoms, and its marks are the means around their 10% and 90% points. Its count includes its share of the bonds, so a formally empty shell has one too.", "Energies are from the Fermi level, and states are counted down to −12 eV, or −17 for Yb 5d, Ge 4s and Ge 4p. A shell may have gaps between its marks, so its centre is a mean and needn't be a level. Weight in a distant band can pull a mark far out, and the centre too.", "Densities of states are of both spins, and are converged to about 5%, except beside narrow peaks and in dips. Those at the Fermi level are averaged over about 0.1 eV, so beside a steep edge they take in its tail.", "The rest of the states lies in shells that aren't named, such as most elements' outer s, or in no orbital, as between the atoms. Most metals' empty p shells aren't projected on, so their neighbours' counts and shares take in part of that weight.", "The d shell of Yb is wide enough to take in part of the neighbours' states, so its weight in the filled states and at the Fermi level can be too high.", "These states are calculated without spin–orbit coupling, which would split Yb 4f.", "The remaining notes are on the crystal's structure and ground state.", "r²SCAN binds trivalent Yb too weakly, by about 0.6 eV for each Yb atom beyond its usual error, and divalent YbCl₂ by 0.4, in our tests against measurement. It also puts Yb's filled 4f levels too high, which narrows the gap of a compound of divalent Yb or closes it. r²SCAN puts the magnetic metals Cr, Fe and Co too low in energy beside many of their compounds, so one that has been made can seem unstable, most of all where that element is among its competing phases.", "r²SCAN can give a metal moments that are too large, or that the real one lacks, and can choose the wrong order."], "caution": "The crystal's structure or ground state is in some doubt; see the notes after the results.", "structure": {"cell": {"a": 4.005, "c": 10.648}, "sites": [["Yb", "2a", 0, 0, 0], ["Fe", "2c", 0, 0.5, 0.25], ["Rh", "2d", 0, 0.5, 0.75], ["Ge", "4e", 0, 0, 0.3814]], "relaxed_in": "r²SCAN", "starting_structure": "a calculated one from the Open Quantum Materials Database"}, "values": {"filled_shells": {"Yb 5d": {"electrons_per_atom": 1.9, "centre_eV": -4.21, "lower_mark_eV": -10.1, "upper_mark_eV": -0.7}, "Yb 4f": {"electrons_per_atom": 13.7, "centre_eV": -0.31, "lower_mark_eV": -0.4, "upper_mark_eV": -0.2}, "Fe 3d": {"electrons_per_atom": 6.7, "centre_eV": -2.92, "lower_mark_eV": -4.6, "upper_mark_eV": -0.7}, "Rh 4d": {"electrons_per_atom": 8.4, "centre_eV": -3.0, "lower_mark_eV": -5.0, "upper_mark_eV": -1.1}, "Ge 4s": {"electrons_per_atom": 1.3, "centre_eV": -9.49, "lower_mark_eV": -11.0, "upper_mark_eV": -4.9}, "Ge 4p": {"electrons_per_atom": 2.9, "centre_eV": -3.58, "lower_mark_eV": -6.2, "upper_mark_eV": -1.1}}, "states_at_the_fermi_level_per_eV_per_atom": 0.56, "mean_states_per_eV_per_atom_in_ranges_from_the_fermi_level": {"−1.5 to 0 eV": 2.4, "−0.3 to 0 eV": 4.36, "0 to 0.3 eV": 0.41, "0 to 1.5 eV": 0.66}, "shares_at_the_fermi_level_percent": {"Yb 4f": 40, "Fe 3d": 24, "Rh 4d": 13, "Ge 4p": 11, "Yb 5d": 8, "Ge 4s": 1, "the rest": 3}, "states_at_the_fermi_level_per_eV_per_atom_of_its_element": {"Yb 5d": 0.21, "Yb 4f": 1.13, "Fe 3d": 0.68, "Rh 4d": 0.36, "Ge 4s": 0.017, "Ge 4p": 0.15}}, "ground_state": {"method": "r²SCAN", "program": "our DFT code", "energy_above_hull_meV_per_atom": 30, "magnetic_order": "antiferromagnetic"}, "notes_on_the_results": {"notes": ["Within 1.5 eV of the Fermi level the density of states, per eV and atom and averaged over about 0.1 eV, is highest (11.72) at −0.30 eV. It stays above half of that from −0.42 to −0.18 eV. Within 1.5 eV of the Fermi level it is lowest (0.40) at +0.15 eV.", "The remaining notes are on the crystal's structure and ground state.", "In its magnetic order, a distortion strains the crystal by up to 0.9% and shifts atoms by up to 0.02 Å, which is averaged out in the structure that is given.", "Spin–orbit coupling takes the ground state's density of states at the Fermi level from 0.56 to 1.47 per eV per atom. So large a change may come from a sharp peak, and is then unreliable."]}, "run_times": {"this_property": ["Our DFT code, r²SCAN single point with density of states (10 atoms, 405 k-points, 2,601-point k-mesh for the density of states, spin-polarised): 7.0 min on 16 vCPUs (Intel Xeon)."]}}